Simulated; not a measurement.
{"conductor": "Ru (hcp)", "grain_boundary": "asymmetric 53° boundary (12 -10 -2 3)/(-4 -6 10 13)", "guest": "C", "series": ["One C atom in each repeat of the asymmetric 53° boundary (12 -10 -2 3)/(-4 -6 10 13) of Ru (hcp)"], "method_of_the_energies": "Plane-wave PAW DFT in our DFT code, at 0 K, without vibrations or spin–orbit coupling. The periodic cell has 288 atoms, and two boundaries about 15 Å apart, which an inversion makes alike. r²SCAN relaxed its atoms (to 0.015 eV/Å, on a coarser mesh, and without the program's test for saddles) and its third vector. The energies are single points on a mesh of 16 k-points in the whole zone, in a single layer along the normal, with a Gaussian smearing of 0.15 eV extrapolated to none, and with the search for lower electronic states on. Those in PBEsol and RPBE are on r²SCAN's structures, scaled evenly to each method's own bulk volume. The plane waves fade out smoothly around 540 eV in r²SCAN, 510 eV in PBEsol and 510 eV in RPBE. The segregation energy is the cost of moving the guest to the boundary from the perfect crystal, so a negative one favours the boundary. In the perfect crystal the guest has the lowest of 3 forms that r²SCAN relaxed, in holes that a learned potential proposed or in an atom's place. That cell is fixed, and has 144 sites and 66 k-points. Any of the host's atoms that are gained or lost count at the bulk's energy. The clean boundary has the same cutoffs and k-points.", "method_of_the_resistance": "Landauer transmission at zero bias between two semi-infinite perfect crystals, from plane-wave PAW DFT in our DFT code, in r²SCAN, PBEsol and LAK (the meta-GGA of Lebeda, Aschebrock and Kümmel), all on one structure. The junction's potential comes from a slab of 432 atoms, with about 15 Å or more of each crystal, k-points that span 38 Å or more, a Gaussian smearing of 0.1 eV and no search for lower electronic states. Each crystal's potential comes from a bulk run of its own. The plane waves fade out smoothly around 540 eV in r²SCAN, 510 eV in PBEsol and 570 eV in LAK. The conductance per area, G, is averaged over the electrons' energies at 300 K, with the atoms at rest, and is summed over 42 inequivalent k-points in r²SCAN, on a fixed mesh of 10×8. With G₁ and G₂ the perfect crystals' ballistic conductances, the specific resistance is 1/G − (1/G₁ + 1/G₂)/2, a formula that takes the arriving electrons' directions to be randomised. 1 fΩ m² is 10⁻¹⁵ Ω m². The junction is one boundary of the periodic cell, cut midway to the next on each side, and not relaxed again. The program's second, refined self-consistent run was left out.", "structure_found_by": "The clean boundary is the lowest that r²SCAN relaxed after a search on learned potentials. The learned potential PET-MAD relaxed one C atom in each of 181 of the boundary's holes, which gave 123 unlike sites that lie within 4 Å of its plane and beside a disturbed atom. This series takes that potential's three lowest, and others spread evenly over its ranks. This one was number 77 from the lowest, and r²SCAN relaxed it, with no annealing. The guests repeat with the cell.", "tests": "For three lone O and C atoms at such boundaries in Ru and Cu, finer meshes at the boundary changed the segregation energy by at most 0.025 eV (2.5%). A finer sum over k-points, with 15 Å of each crystal in place of 11, changed the added resistance by at most 3% of itself. Thicker grains weren't tested with a guest. Without one, grains about 1.7 times as thick changed the resistance by 7% in MoSi2, by 4% in Cu and by under 2% in seven other conductors. On 15 ordered grain boundaries in 11 conductors, 25 Å of each crystal in the slab changed the resistance by at most 0.5%. As a second code, SIESTA with TBtrans repeated 21 of our smaller general boundaries and faults in PBEsol, on the same structures and by the same formula. Of those, 9 had guests, and all were drawn at random. Our DFT code's whole resistance differed from SIESTA's by a median 0.9%, and by at most 19%.", "lab_check": "We found no usable measurement of what a known amount of an impurity adds to a boundary's resistance. On elemental metals' clean boundaries this method missed its lab check, as in earlier studies, since real polycrystals resisted up to several times as much. These energies haven't been compared with measurements.", "geometry": {"chosen": "At random, from the boundaries with unlike planes on the two sides that fit a small periodic cell, are turned by over 15° and lie over 10° from a symmetric one. It stands for a general boundary, but isn't a draw from a real film's.", "lower grain": {"plane": "(12 -10 -2 3)", "along_x": "[-1 -4 5 -6]"}, "upper grain": {"plane": "(-4 -6 10 13)", "along_x": "[-1 -4 5 -6]"}, "disorientation_deg": 53, "that_smallest_equivalent_rotation's_axis_from_the_boundary's_normal_deg": 54, "largest_strain_of_either_grain_in_the_plane_percent": 0.12, "r²SCAN_lattice_constants_A": [2.704, 2.704, 4.262]}, "guests_per_nm2": 0.77, "segregation_energy_eV": {"r²SCAN": -0.14, "PBEsol": -0.13, "RPBE": -0.07}, "resistance": {"r²SCAN": {"specific_resistance_fOhm_m2": 0.826, "conductance_per_fOhm_m2": 0.6866, "perfect_crystal's_ballistic_conductance_per_fOhm_m2": {"lower grain": 1.47, "upper grain": 1.73}, "percent_of_channels_reflected": {"lower grain": 53.2, "upper grain": 60.2}, "percent_that_must_reflect_for_want_of_a_channel_at_the_same_wavevector_of_this_cell": {"lower grain": 0.0, "upper grain": 15.0}, "change_in_the_resistance_on_every_other_k_point_percent": 0.4}, "PBEsol": {"specific_resistance_fOhm_m2": 0.827, "conductance_per_fOhm_m2": 0.6848, "perfect_crystal's_ballistic_conductance_per_fOhm_m2": {"lower grain": 1.46, "upper grain": 1.72}, "percent_of_channels_reflected": {"lower grain": 53.1, "upper grain": 60.1}, "percent_that_must_reflect_for_want_of_a_channel_at_the_same_wavevector_of_this_cell": {"lower grain": 0.0, "upper grain": 15.0}, "change_in_the_resistance_on_every_other_k_point_percent": 0.2}, "LAK": {"specific_resistance_fOhm_m2": 0.834, "conductance_per_fOhm_m2": 0.6832, "perfect_crystal's_ballistic_conductance_per_fOhm_m2": {"lower grain": 1.47, "upper grain": 1.73}, "percent_of_channels_reflected": {"lower grain": 53.5, "upper grain": 60.5}, "percent_that_must_reflect_for_want_of_a_channel_at_the_same_wavevector_of_this_cell": {"lower grain": 0.0, "upper grain": 15.0}, "change_in_the_resistance_on_every_other_k_point_percent": 0.5}}, "its_range_across_methods_as_percent_of_their_mean": 1.0, "resistivity_that_one_such_boundary_across_a_line_every_10_nm_would_add_uOhm_cm": {"r²SCAN": 8.26, "PBEsol": 8.27, "LAK": 8.34}, "the_clean_boundary": {"r²SCAN_energy_J_m2": 2.04, "specific_resistance_fOhm_m2": {"r²SCAN": 0.787, "PBEsol": 0.787, "LAK": 0.795}}, "added_resistance": {"fOhm_m2": {"r²SCAN": 0.039, "PBEsol": 0.039, "LAK": 0.039}, "as_percent_of_the_clean": {"r²SCAN": 4.9, "PBEsol": 5.0, "LAK": 4.9}, "agreement": "Every method has the resistance rise.", "fOhm_m2_on_every_other_k_point": {"r²SCAN": 0.037, "PBEsol": 0.037, "LAK": 0.037}}, "the_boundary": {"about": "In r²SCAN, against the perfect crystal with as many atoms. An atom is disturbed if its dozen or so nearest neighbours lie, as a root mean square, over 0.26 Å from their places on either side. Those counts, the distances and the holes are of the host's atoms alone. A guest's neighbours reach to 1.25 times its shortest bond to another element, allowing for the atoms' sizes.", "guests": [{"height_over_the_boundary's_plane_A": 1.7, "neighbours_A": [["Ru", 1.91], ["Ru", 1.94], ["Ru", 2.06], ["Ru", 2.1], ["Ru", 2.11]], "Voronoi_volume_A3": 9.3, "Bader_charge_e": -0.76}], "the_guest_in_the_bulk": {"sort": "an added atom", "neighbours_A": [["Ru", 2.0], ["Ru", 2.0], ["Ru", 2.0], ["Ru", 2.0], ["Ru", 2.0], ["Ru", 2.0]], "Voronoi_volume_A3": 8.0, "Bader_charge_e": -0.9}, "farthest_that_a_host_atom_moved_A": 0.83, "with_the_guests": {"repeat's_area_A2": 129.8, "excess_volume_A3_per_A2": 0.28, "disturbed_atoms_per_nm2": 34.7, "thickness_of_their_layer_A": 6.0, "change_in_pairs_within_3.24_A_per_nm2": {"Ru–Ru": -15.4}, "shortest_distances_A": {"Ru–Ru": {"here": 2.33, "in_the_bulk": 2.64}}, "roomiest_hole's_distance_to_its_atoms_A": {"here": 2.18, "in_the_bulk": 1.89}}, "clean": {"repeat's_area_A2": 129.8, "excess_volume_A3_per_A2": 0.25, "disturbed_atoms_per_nm2": 33.9, "thickness_of_their_layer_A": 5.7, "change_in_pairs_within_3.24_A_per_nm2": {"Ru–Ru": -14.6}, "shortest_distances_A": {"Ru–Ru": {"here": 2.32, "in_the_bulk": 2.64}}, "roomiest_hole's_distance_to_its_atoms_A": {"here": 2.17, "in_the_bulk": 1.89}}}, "structure": {"repeat_in_the_plane_A": [[11.129, 0.0, 0.0], [1.6223, 11.665, 0.0]], "lower_crystal": {"fills_the_heights_below_A": 0.0, "vectors_A": [[11.129, 0.0, 0.0], [1.6223, 11.665, 0.0], [-1.6306, -4.7782, 0.208]], "atoms_A": [["Ru", 2.94, 4.907, -0.087], ["Ru", 1.634, 3.527, 1.751]]}, "atoms_between_A": [["Ru", 9.807, 6.759, 0.089], ["Ru", 1.307, 0.128, 0.117], ["Ru", 8.186, 1.976, 0.272], ["Ru", 1.293, 7.018, 0.341], ["Ru", 10.806, 2.238, 0.521], ["Ru", 8.174, 8.873, 0.522], ["Ru", 6.544, 4.087, 0.682], ["Ru", 10.781, 9.121, 0.758], ["Ru", 9.157, 4.345, 0.917], ["Ru", 6.522, 10.978, 0.922], ["Ru", 4.909, 6.186, 1.13], ["Ru", 9.145, 11.235, 1.184], ["Ru", 3.266, 1.409, 1.307], ["Ru", 7.523, 6.457, 1.373], ["Ru", 3.247, 8.312, 1.563], ["Ru", 5.878, 1.677, 1.57], ["Ru", 1.656, 3.524, 1.732], ["Ru", 5.871, 8.575, 1.778], ["Ru", 1.613, 10.411, 1.968], ["Ru", 4.285, 3.762, 1.983], ["Ru", 11.126, 5.649, 2.168], ["Ru", 4.231, 10.677, 2.251], ["Ru", 9.509, 0.836, 2.348], ["Ru", 2.62, 5.899, 2.41], ["Ru", 0.995, 1.109, 2.606], ["Ru", 9.497, 7.749, 2.632], ["Ru", 7.841, 2.959, 2.781], ["Ru", 12.104, 8.01, 2.869], ["Ru", 10.482, 3.253, 2.992], ["Ru", 7.84, 9.858, 3.03], ["Ru", 6.254, 5.045, 3.215], ["Ru", 10.459, 10.111, 3.284], ["Ru", 8.871, 5.288, 3.427], ["Ru", 4.561, 0.311, 3.461], ["Ru", 7.16, 0.56, 3.619], ["Ru", 4.56, 7.195, 3.621], ["Ru", 2.968, 2.363, 3.806], ["Ru", 7.169, 7.484, 3.818], ["Ru", 5.584, 2.627, 4.103], ["Ru", 2.889, 9.278, 4.11], ["Ru", 1.342, 4.525, 4.246], ["Ru", 5.544, 9.551, 4.305], ["Ru", 3.992, 4.781, 4.403], ["Ru", 12.382, 11.388, 4.416], ["Ru", 9.153, 1.864, 4.675], ["Ru", 10.857, 6.605, 4.697], ["Ru", 3.834, 11.621, 4.792], ["Ru", 0.665, 2.159, 4.965], ["Ru", 2.283, 6.868, 4.971], ["Ru", 9.147, 8.773, 5.095], ["Ru", 7.543, 3.856, 5.39], ["Ru", 7.472, 10.875, 5.491], ["Ru", 11.708, 9.001, 5.496], ["Ru", 10.158, 4.183, 5.557], ["Ru", 8.482, 6.349, 5.646], ["Ru", 5.907, 6.057, 5.66], ["Ru", 10.014, 11.178, 5.685], ["Ru", 4.222, 1.27, 5.95], ["Ru", 4.28, 8.123, 6.006], ["Ru", 2.82, 3.369, 6.154], ["Ru", 6.965, 8.534, 6.525], ["Ru", 5.351, 3.566, 6.69], ["Ru", 0.33, 0.61, 6.751], ["Ru", 5.12, 10.43, 6.81], ["Ru", 6.746, 1.37, 6.823], ["Ru", 1.115, 5.262, 6.84], ["Ru", 3.688, 5.636, 6.844], ["Ru", 2.589, 9.926, 6.917], ["Ru", 9.241, 1.943, 7.052], ["Ru", 10.073, 6.434, 7.439], ["Ru", 2.134, 7.56, 7.628], ["Ru", 7.473, 6.023, 7.786], ["Ru", 11.176, 10.902, 7.799], ["Ru", 8.494, 10.58, 7.885], ["Ru", 1.507, 2.558, 7.896], ["Ru", 5.285, 7.261, 8.122], ["Ru", 10.412, 3.911, 8.183], ["Ru", 7.749, 3.58, 8.335], ["Ru", 4.654, 0.312, 8.391], ["Ru", 11.212, 8.465, 8.541], ["Ru", 1.993, 0.08, 8.579], ["C", 3.382, 6.543, 8.664], ["Ru", 8.696, 8.135, 8.795], ["Ru", 5.495, 4.808, 8.878], ["Ru", 2.868, 4.537, 9.043], ["Ru", 10.729, 1.26, 9.091], ["Ru", 6.493, 9.439, 9.095], ["Ru", 8.128, 0.979, 9.173], ["Ru", 3.874, 9.2, 9.297], ["Ru", 11.772, 5.866, 9.437], ["Ru", 5.866, 2.283, 9.539], ["Ru", 9.167, 5.556, 9.716], ["Ru", 1.631, 10.418, 9.808], ["Ru", 3.217, 2.053, 9.839], ["Ru", 10.107, 10.159, 10.066], ["Ru", 6.862, 6.826, 10.141], ["Ru", 0.931, 3.316, 10.262], ["Ru", 4.234, 6.587, 10.409], ["Ru", 7.813, 11.375, 10.412], ["Ru", 9.418, 3.032, 10.486], ["Ru", 1.902, 7.892, 10.557], ["Ru", 5.213, 11.126, 10.66], ["Ru", 10.426, 7.592, 10.884], ["Ru", 7.157, 4.284, 10.889], ["Ru", 1.29, 0.734, 11.076], ["Ru", 4.56, 4.001, 11.125], ["Ru", 8.139, 8.855, 11.261], ["Ru", 9.798, 0.454, 11.338], ["Ru", 2.252, 5.281, 11.508], ["Ru", 5.518, 8.6, 11.513], ["Ru", 7.498, 1.724, 11.641], ["Ru", 10.776, 5.04, 11.755], ["Ru", 3.265, 9.839, 11.839], ["Ru", 4.886, 1.475, 11.922], ["Ru", 11.762, 9.58, 12.127], ["Ru", 8.497, 6.294, 12.151], ["Ru", 2.595, 2.733, 12.318], ["Ru", 5.89, 6.021, 12.414], ["Ru", 9.463, 10.844, 12.539], ["Ru", 11.103, 2.477, 12.565], ["Ru", 6.856, 10.595, 12.754], ["Ru", 3.567, 7.309, 12.764], ["Ru", 8.824, 3.737, 12.947], ["Ru", 12.086, 7.053, 12.959], ["Ru", 2.941, 0.184, 13.132], ["Ru", 6.194, 3.478, 13.194], ["Ru", 9.79, 8.308, 13.351], ["Ru", 1.934, 11.588, 13.379], ["Ru", 3.9, 4.747, 13.585], ["Ru", 7.169, 8.049, 13.602], ["Ru", 9.134, 1.195, 13.775], ["Ru", 1.3, 4.48, 13.811], ["Ru", 4.879, 9.307, 13.979], ["Ru", 6.531, 0.935, 14.002], ["Ru", 10.137, 5.751, 14.2], ["Ru", 2.263, 9.055, 14.216], ["Ru", 4.242, 2.194, 14.383], ["Ru", 7.515, 5.492, 14.455], ["Ru", 11.105, 10.304, 14.594], ["Ru", 1.615, 1.938, 14.635], ["Ru", 5.208, 6.755, 14.834], ["Ru", 8.482, 10.047, 14.855], ["Ru", 10.458, 3.205, 15.02], ["Ru", 2.599, 6.495, 15.061]], "upper_crystal": {"fills_the_heights_above_A": 15.142, "vectors_A": [[11.129, 0.0, 0.0], [1.6223, 11.665, 0.0], [-5.8868, -3.5539, 0.2078]], "atoms_A": [["Ru", 3.908, 4.746, 13.566], ["Ru", 2.602, 6.495, 15.055]]}}, "run_times": ["relaxations of the guest in the boundary's holes, on the learned potential PET-MAD (288 atoms): 882 s on 32 vCPUs (AMD EPYC).", "r²SCAN relaxation of the boundary with its guest, in our DFT code (288 atoms): 27 s on one H200.", "r²SCAN single points of the grains' perfect crystals, in our DFT code, 2 runs (2 atoms): 6 to 27 s each on one H200.", "r²SCAN relaxation of the clean boundary, in our DFT code (286 atoms): 12 s on one H200.", "relaxations of the guest in the perfect crystal's holes, on the learned potential PET-MAD (145 atoms): 63 s on 16 vCPUs (Intel Xeon).", "r²SCAN relaxation of the guest in the perfect crystal, in our DFT code, 3 runs (144 to 145 atoms): 190 to 307 s each on 16 vCPUs (AMD EPYC).", "r²SCAN single point of the perfect supercell, in our DFT code (144 atoms): 56 s on 16 vCPUs (AMD EPYC).", "r²SCAN single point of the guest in the perfect crystal, in our DFT code (145 atoms): 96 s on one H200.", "r²SCAN single point of the perfect supercell, in our DFT code (144 atoms): 72 s on one H200.", "PBEsol relaxation of the bulk, in our DFT code (2 atoms): 8 s on 16 vCPUs (AMD EPYC).", "PBEsol single point of the guest in the perfect crystal, in our DFT code (145 atoms): 54 s on one H200.", "PBEsol single point of the perfect supercell, in our DFT code (144 atoms): 40 s on one H200.", "RPBE relaxation of the bulk, in our DFT code (2 atoms): 9 s on 16 vCPUs (AMD EPYC).", "RPBE single point of the guest in the perfect crystal, in our DFT code (145 atoms): 67 s on one H200.", "RPBE single point of the perfect supercell, in our DFT code (144 atoms): 44 s on one H200.", "r²SCAN single point of the bicrystal with its guests, in our DFT code (288 atoms): 118 s on one H200.", "PBEsol single point of the bicrystal with its guests, in our DFT code (288 atoms): 59 s on one H200.", "PBEsol single points of the grains' perfect crystals, in our DFT code (2 atoms): 13 s on one H200.", "RPBE single point of the bicrystal with its guests, in our DFT code (288 atoms): 62 s on one H200.", "RPBE single points of the grains' perfect crystals, in our DFT code (2 atoms): 12 s on one H200.", "r²SCAN single point of the bicrystal, in our DFT code (286 atoms): 119 s on one H200.", "PBEsol single point of the bicrystal, in our DFT code (286 atoms): 53 s on one H200.", "RPBE single point of the bicrystal, in our DFT code (286 atoms): 68 s on one H200.", "r²SCAN transmission in our DFT code, 2 runs (431 to 432 atoms): 468 to 472 s each on one H200.", "PBEsol transmission in our DFT code, 2 runs (431 to 432 atoms): 419 to 428 s each on one H200.", "LAK transmission in our DFT code, 2 runs (431 to 432 atoms): 505 to 523 s each on one H200.", "r²SCAN relaxation of the boundary with its guests taken out again, in our DFT code (286 atoms): 27 s on one H200."]}